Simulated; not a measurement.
{"formula": "BiFeSbO6", "space_group": "P312", "property": "magnetocrystalline anisotropy and orbital moments", "method": {"name": "r²SCAN with spin–orbit coupling, by second variation with a local stand-in for r²SCAN's exchange–correlation kernel in the spins' response", "program": "dft", "known_error": "On 20 ferromagnetic metals in our tests, given their measured structures and orders, it had the measured easy direction for 15 and the anisotropy constant within a factor of two for 10, but another order can reverse its sign."}, "notes": ["The finest k-mesh has 3,136 points, with 72 empty bands and a smearing of 0.1 eV.", "The remaining notes are on the crystal's structure and ground state.", "r²SCAN+U can choose the wrong magnetic order, or give one to a crystal that really has none."], "caution": "The crystal's structure or ground state is in some doubt; see the notes after the results.", "structure": {"cell": {"a": 5.22, "c": 4.781}, "sites": [["Bi", "1a", 0, 0, 0], ["Fe", "1d", "1/3", "2/3", 0.5], ["Sb", "1f", "2/3", "1/3", 0.5], ["O", "6l", 0.3602, 0.0009, 0.2751]], "relaxed_in": "r²SCAN+U (U = 2.5 eV on Fe)", "starting_structure": "a calculated one, made by putting other elements into a structure from the Materials Project or the Crystallography Open Database and relaxing it with the learned potential PET-OMat"}, "values": {"anisotropy_constant_MJ_per_m3": null}, "ground_state": {"method": "r²SCAN+U", "program": "dft", "energy_above_hull_meV_per_atom": 62, "magnetic_order": "ferromagnetic"}, "notes_on_the_results": {"notes": ["None of the figures below is given as a value, since it is an oxide or a halide that comes out as a metal, which is often false and then spoils the anisotropy.", "Spin–orbit coupling is added to the collinear state by second variation. In r²SCAN the spin moments within atomic spheres are Bi −0.04, Fe 3.61 μB. This calculation leaves out the U, so its moments and gap differ from the ground state's. The net spin moment gives μ₀M = 0.42 T.", "The spins come out lying in the plane at right angles to c. Along c they cost 0.050 meV per magnetic atom more, so K = −0.071 MJ/m³, to within about 0.051 from the k-points and their smearing.", "Orbital moments within atomic spheres, in second variation, with the spins along c and then along [1 −1 0], and positive where parallel to the atom's spin: Bi 0.005 and 0.003; Fe 0.013 and 0.011 μB.", "The remaining notes are on the crystal's structure and ground state.", "The crystal comes out as a metal with its U, which suits insulators: a U favours moments, and an order of charges or orbitals that would open a gap can be missed."]}, "run_times": {"this_property": ["r²SCAN single point with force-theorem magnetic anisotropy (9 atoms, 392 k-points, spin-polarised): 67 s on 4 vCPUs (AMD EPYC).", "r²SCAN single point with force-theorem magnetic anisotropy (9 atoms, 392 k-points, 3,136-point k-mesh for the non-self-consistent bands, spin-polarised): 77 s on 16 vCPUs (AMD EPYC).", "pymatgen, Ewald sums of magnetic dipoles: 2 s on 4 vCPUs (AMD EPYC).", "Together these used 25 vCPU-minutes."]}}